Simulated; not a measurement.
{"formula": "BaMgO2", "space_group": "P4/nmm", "property": "point defect", "of": {"defect": "interstitial Ba"}, "method": {"name": "r²SCAN supercell at one k-point, searched from several starting structures in PBEsol, relaxed in VASP, given its energies by single points in our DFT code, corrected for its size, and set against HSE06's band edges", "program": "VASP 6.6.1 for the supercells' structures, with our DFT code for their energies, our DFT code for the band edges and the permittivity, and pydefect 0.10.1 for the correction", "known_error": "This sort of defect wasn't checked systematically, but donors' levels deeper than 0.1 eV were 0.4 eV from measured ones on average, and anion vacancies' 0.6 eV; formation energies were 0.5 eV off for Schottky and Frenkel pairs, nearly all in halides, and a like calculation of neutral oxygen vacancies was 0.8 eV off. All those tests but the oxygen vacancies' had VASP's energies for the supercells, and not our DFT code's. The cells weren't relaxed again in our DFT code, which would usually change the energies only slightly."}, "notes": ["Charges from +2 to 0 were calculated, in a supercell of 64 atoms whose images lie 11.1 Å apart. There, at one mean-value k-point, away from Γ, VASP relaxed six defect structures with PBEsol, and then, with r²SCAN, the best at each charge that the defect held. A relaxation stops, often at its first step in the second functional, once it is predicted to gain under 4 meV more in the first or 8 meV in the second, and that gain is counted. One that runs out of steps may have up to 50 meV left. The size correction (after Kumagai and Oba) uses a static permittivity of 19.3 to 19.4 by axis.", "Only its likeliest places were calculated, so a lower one may have been missed. Only the nearest neighbours are listed, so longer bonds may be left out. HSE06 often makes so wide a gap too narrow, by a few tenths of an eV or, in the widest, by over 2 eV, so levels may lie further from one edge or both than is given, and one just inside the true gap may be missed. The edges' error also passes into the formation energies of charged states, and of those with a shallow or localised carrier.", "The remaining notes are on the crystal's structure and ground state.", "The gap in r²SCAN is typically 20 to 30% too narrow, by our tests."], "caution": "Some of these results are doubtful; see the notes after them.", "structure": {"origin_choice": 2, "cell": {"a": 3.935, "c": 7.799}, "sites": [["Ba", "2c", 0.25, 0.25, 0.3227], ["Mg", "2c", 0.25, 0.25, 0.921], ["O", "2a", 0.75, 0.25, 0], ["O", "2c", 0.25, 0.25, 0.6609]], "relaxed_in": "r²SCAN", "starting_structure": "a calculated one from the Alexandria database"}, "values": {"host_band_gap_eV": 4.19, "stable_charges": [2, 1], "further_charges_may_be_stable": true, "transition_levels": [{"charges": "+2/+1", "above_valence_band_eV": null, "below_conduction_band_eV": null}], "formation_energy_with_fermi_level_at_valence_band_top_eV": {"+2": -1.88, "+1": null}, "formation_energy_with_fermi_level_in_mid_gap_eV": 2.3, "growth_for_these_energies": {"favours_the_defect": "most", "chemical_potentials_from_elements_at_0_K_eV": {"Ba": -0.06}, "in_equilibrium_with": ["the phases into which the crystal would decompose, in its place", "solid BaO from the Materials Project", "solid Ba₂O from our own calculations"]}, "opposite_growth": {"chemical_potentials_from_elements_at_0_K_eV": {"Ba": -4.42}, "in_equilibrium_with": ["the phases into which the crystal would decompose, in its place", "O₂ gas at 1000 K and 1 bar", "solid BaO from the Materials Project"], "adds_to_formation_energy_eV": 4.36}, "unpaired_electrons": {"+2": 0, "+1": 1}}, "ground_state": {"method": "r²SCAN", "program": "our DFT code", "energy_above_hull_meV_per_atom": 35, "magnetic_order": "none"}, "notes_on_the_results": {"notes": ["Aligned by the mean electrostatic potential, HSE06's valence-band top lies 0.80 eV below r²SCAN's, and its conduction-band bottom 0.25 eV above r²SCAN's, whose gap is 3.14 eV with the supercell's settings. Unless it is said below, a deep level stays put while those edges move, so its depth changes by that edge's shift.", "The formation energies and levels are from single points in our DFT code with r²SCAN, at the same k-point, on the structures that VASP relaxed: the perfect cell's and the defect's at charges of +2, +1 and 0, and also as the trapped electron distorts it. The elements' energies are our DFT code's too, as the chemical potentials are. The structures, the spins, the orbitals that decide which states count, the band masses and the relaxation that follows a capture are VASP's. So are r²SCAN's own gap and band edges above.", "It isn't known whether the defect can turn negative.", "At a charge of +2, it has 4 O at 2.43 Å. At a charge of +1 the defect has the localised electron. 30% of its orbital is on one Ba, with 34% in all on four more Ba nearby. The first Ba's 4 bonds to O, of 2.43 Å, lengthen by between 0.06 and 0.08 Å.", "These energies put the crystal 35 meV per atom above its competing phases of other formulas, so it is taken as level with them, which narrows the chemical potentials' range or fixes them. From its element at 0 K, whatever else that would form, it costs 0.06 eV less.", "The following capture's numbers are only for information, and aren't settled, since the energy of one of its two charges isn't. At a charge of +1 the defect can capture a hole from the valence-band top, which frees 3.93 eV. The atoms then move, by 2.3 amu^½ Å in mass-weighted distance, and give 1.06 eV to phonons, so the emission peaks at 2.86 eV. Of that relaxation, 0.46 eV is the correction for the cell's size, mostly for the ions' polarisation beyond it. The motion and its forces are only those within the cell. By the forces that set off that motion, the phonons' mean energy is 50 meV, and so the Huang–Rhys factor is 21. That makes the band 0.54 eV wide at half its height in the cold, and 0.63 eV at 300 K. The two states' parabolas cross 1.9 eV up, which is the classical barrier to capture without light. Any error in HSE06's gap passes into these energies.", "These further numbers aren't settled. A state at a charge of 0 isn't counted, since this method can't put a further, loosely held electron on the same footing as the trapped first one. If it is counted, then by r²SCAN's own states, at +2, +1 and 0, without the trapped one, (+1/0) lies 0.13 eV inside the conduction band.", "At a charge of +1 the electron is loosely trapped. In our tests such ones came out up to 1.1 eV deeper than in HSE06, so that charge's energy and levels aren't settled. Whether a charge more negative than +1 is stable isn't known, since that turns on an energy that this method can't give.", "These numbers aren't settled, and are only for information. With the Fermi level at the valence-band top, the formation energy came out at 2.04 eV at a charge of +1 and 6.21 eV or less at 0. A bound isn't a run's energy, but that of the next charge with a weakly bound carrier added. A localised carrier's energy is from an orbital of the distorted cell without it, and moves with its band edge from r²SCAN to HSE06. Counted from the valence-band top, the runs put the level (+2/+1) at 3.93 eV.", "O₂ is taken as no richer than at 1000 K and 1 bar, and all else is at 0 K. With the Fermi level less than 0.94 eV above the valence-band top its energy is below zero, so it would form until it had pushed the Fermi level back."]}, "run_times": {"this_property": ["Our DFT code, r²SCAN single point (8 atoms, 64 k-points): 3 s on 4 vCPUs (AMD EPYC).", "Our DFT code, HSE06 single point with band energies (8 atoms, 75 k-points, bands at 3 k-points): 34 s on 16 vCPUs (Intel Xeon).", "Our DFT code, r²SCAN single point with band energies (8 atoms, 144 k-points, bands at 4 k-points): 4 s on 4 vCPUs (AMD EPYC).", "Our DFT code, r²SCAN DFPT Γ-point phonons, permittivity and Born charges with their ground state (8 atoms, 64 k-points, further k-points of its own for the field's response): 36 s on 4 vCPUs (AMD EPYC).", "pydefect, finite-size charge corrections, 11 runs: 2 to 4 s each on 4 vCPUs, summing to 24 s.", "Our DFT code, r²SCAN single point, 5 runs (1 k-point): from 21 s (65 atoms, charged cell) to 1.8 min (65 atoms, spin-polarised, charged cell) on 4 vCPUs (Intel Xeon), summing to 4.5 min.", "Our DFT code, r²SCAN single point with band energies (8 atoms, 144 k-points, bands at 18 k-points): 21 s on 4 vCPUs (Intel Xeon).", "Its runs, timed or not, include those on the perfect crystal, and any on an element, but not those behind its hull of competing phases."]}}